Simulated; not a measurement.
{"formula": "Zr2TaS6", "space_group": "C2/m", "property": "barrier to an atom's migration", "of": {"atom": "S", "mechanism": "vacancy", "path": "the easiest that leads in all three directions"}, "method": {"name": "r²SCAN+rVV10 in a supercell, on paths from nudged elastic bands in the learned potential PET-MAD", "program": "The DFT code, with UPET 0.3.1 and ASE 3.30 for the paths", "known_error": ""}, "notes": ["The barrier is the least energy, above the lowest form of one isolated vacancy, at which the hops that were found join into one network in three directions. The energy to make the vacancy, its binding to other defects, and zero-point motion are left out.", "The supercell has 45 atoms and repeats every 8.5 Å, with the crystal's lattice held. The vacancy is neutral, since the crystal is a metal.", "The potential's own figures and the size corrections come from structures that the learned potential PET-MAD relaxed and DFT didn't. The potential was trained on r²SCAN.", "Each energy has its own size correction, for the strain between the defect and its periodic copies, which the potential finds in a cell of 315 atoms.", "An element's sites are numbered in the order in which the structure lists them.", "The search follows a limited number of forms and hops, and can miss a lower path.", "Fixed settings of the search for hops, unless a run says otherwise: BFGS relaxes the defect's forms to 0.015 eV/Å or for 150 steps, whichever comes first. Each hop is first relaxed halfway along, in up to 5 of the roomiest ways past the atoms in between. Only hops that may bear on a barrier, and a few more, get a band, by one of those ways. Another way gets one only if its middle lies below that band's top, so a lower way can be missed. A band starts with 5 to 9 images between its ends, and has springs of 1 eV/Å² and the improved tangent. FIRE moves it to 0.3 eV/Å or for 25 steps, and then, with its top image climbing and looser limits for the others, to 0.04 eV/Å or for 80 steps. A band that passes a resting place is split there. A top image that hasn't settled is then moved on its own, by BFGS. A hop is given up if its ends relax to other places, if over 0.12 eV/Å is left on its top image, or if an atom jumps over 2.2 Å between images. In a larger cell BFGS relaxes each form and saddle to 0.01 eV/Å or for 110 steps, with a saddle kept from moving along its unstable mode, or along its band if none is found. It counts as lost there if its fastest atom's distance to one of its 4 nearest neighbours changes by over 0.3 Å. Any band still running 120 minutes into the search is stopped, and so is any relaxation at 180 minutes.", "Fixed settings of the denser bands in PET-MAD: up to 12 hops that still have no saddle, and may decide the easiest path or the barrier that was asked for, get such bands from two starts, and keep the lower. Those have 7 to 35 images between their ends, whatever number the run has set, and springs of 5 eV/Å². FIRE moves them whole for up to 250 steps, and only then do their top images climb, by BFGS. They are given up 220 minutes into the search, and in this potential the search's other two limits on time are 180 minutes longer than usual.", "Fixed settings of DFT's correction of a hop: it takes up to 10 quasi-Newton steps, which start from the potential's force constants and move no atom over 0.2 Å. They end once the next is predicted to change the energy by under 0.02 eV, or 0.06 after the last that is allowed, and that change is added. A saddle whose first forces reach 0.15 eV/Å (rms) is also tested by a step off it, if any step is left.", "The values leave out spin–orbit coupling."], "caution": "Some of these results are doubtful; see the notes after them.", "values": {"barrier_in_all_three_directions_eV": 2.1, "hops_calculated_in_DFT": [{"between": "S3 and S3", "length_Å": 3.67, "saddle_above_the_lowest_form_eV": 2.1}], "neighbours_of_the_moving_atom": {"at_the_limiting_saddle": "2 Zr at 2.63 Å and 2 Ta at 3.61 Å", "nearest_other_atom_there": "S at 3.18 Å", "nearest_Zr_there_had_they_not_moved": "3.42 Å", "nearest_Zr_when_it_is_on_its_lattice_site": "1 at 2.57 Å"}, "size_correction_in_the_barrier_eV": -0.26, "by_the_learned_potential_alone": {"barrier_in_all_three_directions_eV": 2.4, "energies_along_the_limiting_hop_without_size_correction_eV": [0.0, 0.23, 1.17, 2.21, 2.66, 2.18, 1.21, 0.28, 0.03], "limiting_hop_bows_by_Å": 0.1}}, "structure": {"cell": {"a": 13.332, "b": 3.551, "c": 8.526, "beta": 105.85}, "sites": [["Zr", "4i", 0.3337, 0, 0.6696], ["Ta", "2a", 0, 0, 0], ["S", "4i", 0.0228, 0, 0.2963], ["S", "4i", 0.3069, 0, 0.3599], ["S", "4i", 0.3665, 0, 0.9809]], "relaxed_in": "r²SCAN+rVV10", "starting_structure": "a calculated one from the Alexandria database"}, "ground_state": {"method": "r²SCAN+rVV10", "program": "dft", "energy_above_hull_meV_per_atom": 36, "magnetic_order": "none"}, "notes_on_the_results": {"notes": ["As the potential relaxes it, without DFT, the vacancy is lowest at S3. It is 0.49 eV higher at S2 and 0.55 eV higher at S1.", "The path also needs 3 other kinds of hop, with lower saddles, which this calculation left to the potential.", "On the potential's vacancy and saddle, r²SCAN+rVV10 found forces of 0.20 eV/Å (rms). Relaxing them in r²SCAN+rVV10 moved atoms by up to 0.08 Å. That took 3 steps for the vacancy and 1 step for the saddle.", "Of 22 candidate hops, the potential has a finished band for 11. The search dropped 4 of the 22 beforehand, for lying over about 5 eV halfway or for sliding to another resting place. With no correction for the cell's size, it has the limiting hop's top at 2.66 eV. The lowest hops that this calculation left to the potential are one from S3 to S3, of 3.49 Å in the ac plane, with its top at 0.88 eV; one from S3 to S3, of 3.55 Å along b, at 1.06 eV; one from S3 to S2, of 3.64 Å, at 1.45 eV. Those with no finished band include one from S1 to S1, of 3.69 Å in the ac plane, whose roughly relaxed middle lies at 3.44 eV.", "The easiest path, which crosses the crystal along b, takes 1.21 eV, by a calculation that rests partly on structures which only the potential relaxed.", "To the potential this lattice is squeezed, with a mean pressure of 1.9 GPa, which can shift its own values.", "In the supercell the potential has 1.06 eV for the saddle that limits its own easiest path, and on the same structures, with no atom moved, a second potential, PET-OMat, has 1.29 eV."]}, "run_times": {"this_property": ["The learned potential PET-MAD, relaxations and nudged elastic bands for a vacancy's hops, then single points of the smaller cell in PET-OMat (44 atoms, at least 11 paths, minima and saddles relaxed again with 314 atoms): 9.8 min on 16 vCPUs (AMD EPYC).", "The learned potential PET-MAD, finite-difference Hessian to precondition DFT's steps, 2 runs (44 atoms): 25 to 38 s each on 4 vCPUs.", "r²SCAN+rVV10 single point, 7 runs (44 atoms, 75 k-points): 57 to 94 s each on 16 vCPUs, summing to 8.5 min.", "Together these used 5.0 vCPU-hours."]}}